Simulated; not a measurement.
{"formula": "MgPtAu2", "space_group": "I-4m2", "property": "orbital make-up of the electronic states", "method": {"name": "r²SCAN, with Löwdin's projections of the states", "program": "our DFT code", "known_error": "In our tests on 61 crystals, our DFT code and VASP agreed within 0.05 eV on a centre and 1 point on a share nine times in ten, but another choice of orbitals often changes a share by 10 to 60% of itself, and typically moves a centre by 0.1 eV, or by 0.3 for an early metal's d and 0.7 for a metal's p."}, "notes": ["Our DFT code projects the states on free atoms' orbitals, made orthogonal by Löwdin's method, and our own script averages over energy, so counts and shares are approximate.", "A shell's centre is the mean energy of the middle 80% of its filled states, over all its element's atoms, and its marks are the means around their 10% and 90% points. Its count includes its share of the bonds, so a formally empty shell has one too.", "Energies are from the Fermi level, and states are counted down to −12 eV. A shell may have gaps between its marks, so its centre is a mean and needn't be a level. Weight in a distant band can pull a mark far out, and the centre too.", "Densities of states are of both spins, and are converged to about 5%, except beside narrow peaks and in dips. Those at the Fermi level are averaged over about 0.1 eV, so beside a steep edge they take in its tail.", "These states are calculated without spin–orbit coupling, which would split Au 5d and Pt 5d."], "caution": "Some of these results are doubtful; see the notes after them.", "structure": {"cell": {"a": 4.038, "c": 8.112}, "sites": [["Mg", "2a", 0, 0, 0], ["Pt", "2c", 0, 0.5, 0.25], ["Au", "2b", 0, 0, 0.5], ["Au", "2d", 0, 0.5, 0.75]], "relaxed_in": "r²SCAN", "starting_structure": "a calculated one from the Alexandria database"}, "values": {"filled_shells": {"Pt 5d": {"electrons_per_atom": 9.3, "centre_eV": -2.7, "lower_mark_eV": -5.5, "upper_mark_eV": -1.2}, "Au 5d": {"electrons_per_atom": 9.8, "centre_eV": -4.68, "lower_mark_eV": -6.2, "upper_mark_eV": -2.3}}, "states_at_the_fermi_level_per_eV_per_atom": 0.23, "mean_states_per_eV_per_atom_in_ranges_from_the_fermi_level": {"−1.5 to 0 eV": 0.56, "−0.3 to 0 eV": 0.24, "0 to 0.3 eV": 0.23, "0 to 1.5 eV": 0.27}, "shares_at_the_fermi_level_percent": {"Pt 5d": 20, "Au 5d": 12, "the rest": 68}, "states_at_the_fermi_level_per_eV_per_atom_of_its_element": {"Pt 5d": 0.18, "Au 5d": 0.056}}, "ground_state": {"method": "r²SCAN", "program": "our DFT code", "energy_above_hull_meV_per_atom": 45, "magnetic_order": "none"}, "notes_on_the_results": {"notes": ["Within 1.5 eV of the Fermi level the density of states, per eV and atom and averaged over about 0.1 eV, is highest (1.74) at the lower end of that range. Within 1.5 eV of the Fermi level it is lowest (0.22) at +0.35 eV.", "The rest of the states lies in shells that aren't named, such as most elements' outer s, or in no orbital, as between the atoms. At the Fermi level it is so large that the named shells are a poor description. Most metals' empty p shells aren't projected on, so their neighbours' counts and shares take in part of that weight.", "The remaining notes are on the crystal's structure and ground state.", "The crystal lies 45 meV per atom above another structure of this formula, one from Alexandria in space group P4/mmm."]}, "run_times": {"this_property": ["Our DFT code, r²SCAN single point with density of states (4 atoms, 10×10×10 k-mesh, 18×18×18 k-mesh for the density of states): 47 s on 4 vCPUs (AMD EPYC)."]}}